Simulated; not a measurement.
{"formula": "SrY2O4", "space_group": "Fd-3m", "property": "point defect", "of": {"defect": "Sr on Y's site"}, "method": {"name": "r²SCAN supercell at one k-point, searched from several starting structures in PBEsol, corrected for its size, and set against HSE06's band edges", "program": "VASP 6.6.1, with our DFT code for the band edges and the permittivity, and pydefect 0.10.1 for the correction", "known_error": "This sort of defect wasn't checked systematically, but donors' levels deeper than 0.1 eV were 0.4 eV from measured ones on average, and anion vacancies' 0.6 eV, and localised holes were up to 0.8 eV too deep; formation energies were 0.5 eV off for Schottky and Frenkel pairs, nearly all in halides, and a like calculation of neutral oxygen vacancies was 0.8 eV off."}, "notes": ["Charges from +1 to −1 were calculated, in a supercell of 56 atoms whose images lie 9.8 Å apart. There, at one mean-value k-point, away from Γ, VASP relaxed nine defect structures with PBEsol, and then, with r²SCAN, the best at each charge that the defect held. A relaxation stops, often at its first step in the second functional, once it is predicted to gain under 4 meV more in the first or 8 meV in the second, and that gain is counted. One that runs out of steps may have up to 50 meV left. The size correction (after Kumagai and Oba) uses a static permittivity of 13.0.", "The remaining notes are on the crystal's structure and ground state.", "The gap in r²SCAN is typically 20 to 30% too narrow, by our tests."], "caution": "Some of these results are doubtful; see the notes after them.", "structure": {"origin_choice": 2, "cell": {"a": 9.78}, "sites": [["Sr", "8a", 0.125, 0.125, 0.125], ["Y", "16d", 0.5, 0.5, 0.5], ["O", "32e", 0.2669, 0.2669, 0.2669]], "relaxed_in": "r²SCAN", "starting_structure": "a calculated one from the Open Quantum Materials Database"}, "values": {"host_band_gap_eV": 5.28, "stable_charges": [0, -1], "further_charges_may_be_stable": true, "transition_levels": [{"charges": "0/-1", "above_valence_band_eV": 0.91, "below_conduction_band_eV": 4.37, "kind": "hole localised at the defect"}], "formation_energy_with_fermi_level_at_valence_band_top_eV": {"+1": 2.58, "0": 1.74, "-1": 2.65}, "formation_energy_with_fermi_level_in_mid_gap_eV": 0.01, "growth_for_these_energies": {"favours_the_defect": "most", "chemical_potentials_from_elements_at_0_K_eV": {"Sr": -4.85, "Y": -8.03}, "in_equilibrium_with": ["the phases into which the crystal would decompose, in its place", "O₂ gas at 1000 K and 1 bar", "solid SrO from the Materials Project", "solid Y₂O₃ from the Materials Project"]}, "opposite_growth": {"chemical_potentials_from_elements_at_0_K_eV": {"Sr": 0.0, "Y": -0.75}, "in_equilibrium_with": ["the phases into which the crystal would decompose, in its place", "elemental Sr", "solid SrO from the Materials Project", "solid Y₂O₃ from the Materials Project"], "adds_to_formation_energy_eV": 2.43}, "unpaired_electrons": {"0": 1, "-1": 0}, "capture_of_a_carrier": {"charge_before": 0, "captures": "electron", "zero_phonon_line_eV": 4.37, "relaxation_energy_eV": 0.9, "mean_phonon_energy_meV": 44, "huang_rhys_factor": 20.3, "classical_barrier_to_nonradiative_capture_eV": 3.35, "emission_peak_if_radiative_eV": 3.47, "emission_width_at_300_K_eV": 0.56}}, "ground_state": {"method": "r²SCAN", "program": "our DFT code", "energy_above_hull_meV_per_atom": 26, "magnetic_order": "none"}, "notes_on_the_results": {"notes": ["Aligned by the mean electrostatic potential, HSE06's valence-band top lies 0.72 eV below r²SCAN's, and its conduction-band bottom 0.19 eV above r²SCAN's, whose gap is 4.36 eV with the supercell's settings. Unless it is said below, a deep level stays put while those edges move, so its depth changes by that edge's shift.", "At the level (0/−1) the hole is localised on a single O (one with 2 Sr and 2 Y neighbours). Its energy is taken from the orbital that it empties, in the distorted cell with that orbital filled, since r²SCAN would spread it out, and moves with the valence-band top from r²SCAN to HSE06. It isn't known whether the defect can turn positive, since no starting structure put a second hole into the first one's distortion.", "At a charge of −1, it has 6 O at 2.49 Å, where Y had 6 O at 2.29 Å. At a charge of 0 the defect has the localised hole. 69% of its orbital is on one O, with 7% on another O, 4.9 Å away. The first O's 2 bonds to Y, of 2.24 Å, lengthen by 0.15 Å, and its 2 bonds to Sr, of 2.38 to 2.49 Å, lengthen by between 0.02 and 0.08 Å.", "These energies put the crystal 16 meV per atom above its competing phases of other formulas, which is within the functional's error, so it is taken as level with them, which narrows the chemical potentials' range or fixes them.", "At a charge of 0 the defect can capture an electron from the conduction-band bottom, which frees 4.37 eV. The atoms then move, by 2.3 amu^½ Å in mass-weighted distance, and give 0.90 eV to phonons, so the emission peaks at 3.47 eV. Of that relaxation, 0.40 eV is the correction for the cell's size, mostly for the ions' polarisation beyond it. The motion and its forces are only those within the cell. By the forces that set off that motion, the phonons' mean energy is 44 meV, and so the Huang–Rhys factor is 20. That makes the band 0.47 eV wide at half its height in the cold, and 0.56 eV at 300 K. The two states' parabolas cross 3.3 eV up, which is the classical barrier to capture without light. Any error in HSE06's gap passes into these energies. Stiff modes rule the phonons' mean energy, so the Huang–Rhys factor is a lower bound. In our tests in GaN, this method's emission peaks were 0.15 to 0.9 eV too low.", "By this method a hole also traps itself in the perfect crystal, by 0.41 eV, so no more than the rest of its depth binds it to the defect.", "O₂ is taken as no richer than at 1000 K and 1 bar, and all else is at 0 K. With the Fermi level less than 2.62 eV below the conduction-band bottom its energy is below zero, so it would form until it had pushed the Fermi level back.", "Only the nearest neighbours are listed, so longer bonds may be left out. HSE06 often makes so wide a gap too narrow, by a few tenths of an eV or, in the widest, by over 2 eV, so levels may lie further from one edge or both than is given, and one just inside the true gap may be missed. The edges' error also passes into the formation energies of charged states, and of those with a shallow or localised carrier.", "The remaining notes are on the crystal's structure and ground state.", "The crystal lies 26 meV per atom above another structure of this formula, a measured one (COD 2002282) in space group Pnma."]}, "run_times": {"this_property": ["Our DFT code, r²SCAN single point (14 atoms, 4×4×4 k-mesh): 7 s on 4 vCPUs (AMD EPYC).", "Our DFT code, HSE06 single point with band energies (14 atoms, 3×3×3 k-mesh, bands at 1 k-point): 18 s on 16 vCPUs (AMD EPYC).", "Our DFT code, r²SCAN single point with band energies (14 atoms, 5×5×5 k-mesh, bands at 4 k-points): 9 s on 4 vCPUs (AMD EPYC).", "Our DFT code, r²SCAN DFPT Γ-point phonons, permittivity and Born charges with their ground state (14 atoms, 4×4×4 k-mesh, further k-points of its own for the field's response): 29 s on 16 vCPUs (AMD EPYC).", "pydefect, finite-size charge corrections, 11 runs: 2 s each on 4 vCPUs, summing to 22 s.", "Its runs, timed or not, include those on the perfect crystal, and any on an element, but not those behind its hull of competing phases."]}}